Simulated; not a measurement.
{"material": "amorphous SiO₂/largely crystalline HfO₂ with an oxide layer of 75% Ba and 25% B", "family": "dipole layers between amorphous silica and largely crystalline hafnia", "design": {"dopant": "B", "codopant": "Ba", "share": 75}, "added_cations_1e14_per_cm2": {"B": 1.81, "Ba": 5.44}, "method": "Learned potentials made this structure. NEP89 quenched the two films, and PET-MAD relaxed them, and then, with every mass set to 25 u, melted the middle of the stack at 5000 K, held it at 3200 K for 4.5 ps, cooled it to 1400 K in 9 ps and then to 100 K, and relaxed it. r²SCAN at 500 eV (PAW, Γ point, dipole correction) then relaxed it for up to 12 steps, towards 0.12 eV/Å. Atoms tagged 0 stayed where the potentials put them, and those tagged 2 moved as one body. The undoped stacks' and crystalline oxides' values were calculated beforehand in the DFT code, with the same PAW files. A threshold shift is the vacuum step of a blank, which is the same stack with a layer of HfO₂, less this stack's.", "check_against_measurements": "This method missed its check: for six elements, differences between mean shifts were 0.32 V off, where 0.25 was allowed and predicting no change gives 0.44. That supports a large change's direction, and not its size. The other quantities are unchecked. No measured shift was compared for B. No measured shift was compared for Ba.", "limits": "There is no silicon channel, gate metal or fixed charge, and the layer was put at the interface by hand. The potentials have no explicit long-range electrostatics. PET-MAD's energies favour large dipoles more than r²SCAN's do, so it probably exaggerates differences between layers. The slab's free faces can set its gap. The melt's height is fixed by an assumed volume for each oxide, which the added thickness mostly repeats.", "note": "This is one small glass. Its step scatters from glass to glass by 0.6 to 1.2 V, depending on the layer, so only the mean of many is a prediction. A state's shares are as the DFT code divides it among the atoms, and another division would give other shares.", "zero_of_the_shifts": "The blank only adds HfO₂ to HfO₂, which should shift nothing, yet its vacuum step lies 0.26 ± 0.05 V from that of the stack with no layer, for an unknown cause. So the zero of these shifts is unsure by about that much, and those from the blank were mostly more negative than the measured ones.", "threshold_shift_of_all_cells_V": {"mean": -1.201, "standard_error": 0.093, "cells": 127, "mean_from_the_stack_with_no_layer": -0.94}, "r2SCAN": {"vacuum_step_hafnia_less_silica_eV": 0.86, "slab_gap_eV": 3.391, "highest_filled_state_shares": {"Si": 0.0, "O": 0.96, "Hf": 0.04, "Ba": 0.0, "B": 0.0}, "lowest_empty_state_shares": {"Si": 0.22, "O": 0.7, "Hf": 0.01, "Ba": 0.07, "B": 0.0}, "threshold_shift_V": -1.821, "largest_force_left_eV_per_angstrom": 0.106, "dopants": {"B": {"effective_coordination_number": 2.97, "oxygen_bond_angstrom": 1.381, "share_of_its_oxygens_on_Si": 0.5, "share_of_its_oxygens_on_Hf": 0.5}, "Ba": {"effective_coordination_number": 5.98, "oxygen_bond_angstrom": 2.745, "share_of_its_oxygens_on_Si": 0.46, "share_of_its_oxygens_on_Hf": 0.66}}, "Si_O_Si_bridges": 42, "oxygens_on_one_Si": 12, "O_O_bonds": 0}, "structure_from_the_learned_potentials": {"cell_angstrom": [10.5, 10.5, 29.0], "elements": "Si O Si O O Si Si O Si O O O O Si O Si O O O O Si O Si O O Si Si Si O O O O Si O O Si O O O Si O O O Si O Si O O O O O O O Si Si O O O O O O O Si Si Si O Si O O Si O O Hf Hf Hf Hf Hf O O O Hf Hf O Hf Hf O O O O O O Hf O O O O O O Hf Hf O Hf O O O O O O Hf O O O Hf O Hf O Hf Hf O O O O O Hf O Hf O O O O O Hf Hf O Hf Hf O O O O O O O O O O O Ba Ba B O Ba O O Ba O Ba O B O Ba", "tags": "11110010100100000000010111100001010100101010001010110011000111111111001122212222211122112112121211111212111212122212112122121212122112212111212211111111111111111", "positions_angstrom": [[7.923, 5.179, 8.606], [4.931, 2.765, 12.257], [8.856, 1.823, 12.966], [6.134, 2.919, 14.708], [0.617, 8.298, 5.546], [5.634, 7.336, 8.226], [3.331, 2.704, 12.502], [6.863, 6.361, 8.676], [4.268, 6.979, 15.392], [8.092, 10.269, 7.622], [0.619, 5.64, 5.681], [5.206, 7.992, 9.638], [3.835, 1.949, 5.055], [0.667, 4.243, 6.511], [4.625, 6.351, 7.4], [8.202, 0.136, 6.027], [4.425, 3.103, 7.297], [7.179, 9.641, 5.216], [0.771, 4.534, 8.11], [8.822, 2.155, 8.256], [4.677, 1.736, 8.135], [3.594, 5.26, 12.892], [8.435, 2.931, 6.889], [1.707, 8.916, 9.954], [9.074, 5.767, 12.37], [2.866, 6.746, 13.096], [2.546, 1.741, 10.487], [1.352, 7.004, 6.142], [7.817, 1.752, 5.904], [5.42, 7.312, 5.054], [9.778, 3.491, 6.189], [7.796, 0.665, 10.24], [3.579, 0.453, 5.698], [9.337, 3.062, 11.984], [2.006, 3.444, 6.079], [1.223, 7.726, 10.971], [9.753, 10.49, 5.547], [1.272, 7.04, 7.775], [3.077, 7.485, 16.312], [5.799, 8.831, 5.62], [0.168, 8.117, 12.099], [2.869, 7.014, 5.593], [9.471, 0.46, 12.323], [7.788, 0.97, 8.67], [6.238, 1.427, 8.459], [0.658, 9.84, 6.043], [9.29, 5.997, 8.295], [2.009, 0.063, 5.489], [5.727, 7.395, 15.832], [0.725, 9.852, 7.652], [7.71, 9.009, 11.545], [7.036, 4.257, 12.545], [3.978, 0.544, 7.276], [3.627, 3.347, 5.901], [8.768, 10.105, 11.111], [3.92, 1.684, 9.587], [5.976, 8.555, 7.213], [4.214, 4.76, 5.302], [7.401, 4.099, 7.412], [8.974, 2.258, 14.502], [7.215, 1.628, 12.692], [2.45, 3.238, 11.187], [8.504, 4.421, 11.734], [0.377, 6.011, 8.649], [6.295, 2.899, 13.13], [3.003, 1.116, 11.991], [0.778, 10.031, 9.253], [8.062, 4.574, 10.141], [4.566, 9.791, 5.137], [4.319, 6.324, 5.797], [1.589, 6.58, 14.042], [0.681, 6.397, 10.171], [6.864, 4.338, 22.414], [9.452, 2.585, 23.513], [4.201, 9.587, 23.506], [9.894, 7.19, 13.769], [9.454, 9.585, 23.51], [8.305, 0.838, 23.938], [5.455, 6.086, 21.93], [2.734, 6.087, 22.125], [1.618, 4.338, 22.417], [2.443, 6.093, 19.509], [4.087, 7.558, 13.834], [3.436, 3.037, 19.754], [9.451, 6.084, 23.512], [5.495, 4.341, 23.889], [9.146, 3.155, 19.263], [1.78, 4.382, 20.317], [0.245, 7.84, 23.879], [5.096, 2.267, 19.014], [7.54, 3.13, 17.047], [1.618, 7.838, 22.409], [0.698, 8.726, 17.615], [8.304, 4.338, 23.941], [3.121, 3.297, 14.028], [0.244, 4.333, 23.887], [6.926, 5.85, 18.12], [10.324, 1.014, 18.007], [0.011, 10.25, 16.373], [7.384, 1.507, 15.843], [1.27, 0.853, 20.301], [6.867, 7.833, 22.411], [5.326, 9.42, 18.747], [2.731, 2.59, 22.129], [7.629, 1.007, 20.214], [4.121, 4.907, 19.356], [9.439, 9.761, 19.606], [0.206, 2.58, 21.931], [7.061, 2.64, 18.953], [7.985, 6.084, 22.119], [7.005, 7.765, 20.232], [5.452, 2.596, 21.929], [6.868, 0.838, 22.411], [2.731, 9.588, 22.117], [9.774, 1.435, 19.917], [5.494, 0.839, 23.878], [1.078, 7.169, 16.298], [0.965, 9.469, 19.54], [8.305, 7.831, 23.938], [10.081, 6.002, 15.503], [7.98, 2.59, 22.124], [3.054, 7.842, 23.936], [1.255, 5.928, 17.94], [4.202, 2.589, 23.515], [7.158, 0.769, 17.757], [1.615, 0.838, 22.411], [7.914, 8.578, 17.483], [3.054, 0.836, 23.936], [1.4, 7.671, 20.285], [0.203, 9.589, 21.925], [5.495, 7.838, 23.882], [7.372, 9.594, 19.109], [5.844, 6.116, 19.648], [3.054, 4.341, 23.946], [4.203, 6.088, 23.515], [7.205, 8.904, 15.699], [5.454, 9.584, 21.922], [2.983, 9.539, 18.953], [4.111, 7.454, 19.405], [6.818, 4.37, 20.283], [0.21, 6.083, 21.932], [8.651, 10.416, 15.551], [0.245, 0.833, 23.885], [7.977, 9.585, 22.129], [1.42, 0.851, 15.778], [9.834, 9.799, 9.918], [2.669, 7.353, 11.637], [9.234, 5.837, 19.646], [5.356, 10.206, 11.031], [4.148, 8.827, 19.079], [0.176, 8.575, 15.094], [0.591, 3.204, 16.736], [8.023, 7.725, 14.258], [2.543, 2.629, 18.163], [3.891, 0.662, 17.044], [1.365, 1.012, 9.7], [6.461, 6.879, 11.712], [4.064, 5.27, 15.225], [3.614, 4.609, 14.118], [6.033, 0.006, 15.37], [7.405, 5.276, 15.779]]}, "structure_after_r2SCAN": {"cell_angstrom": [10.5, 10.5, 29.0], "elements": "Si O Si O O Si Si O Si O O O O Si O Si O O O O Si O Si O O Si Si Si O O O O Si O O Si O O O Si O O O Si O Si O O O O O O O Si Si O O O O O O O Si Si Si O Si O O Si O O Hf Hf Hf Hf Hf O O O Hf Hf O Hf Hf O O O O O O Hf O O O O O O Hf Hf O Hf O O O O O O Hf O O O Hf O Hf O Hf Hf O O O O O Hf O Hf O O O O O Hf Hf O Hf Hf O O O O O O O O O O O Ba Ba B O Ba O O Ba O Ba O B O Ba", "tags": "11110010100100000000010111100001010100101010001010110011000111111111001122212222211122112112121211111212111212122212112122121212122112212111212211111111111111111", "positions_angstrom": [[7.922, 5.189, 8.565], [4.95, 2.47, 12.154], [8.919, 1.628, 12.829], [6.159, 2.654, 14.567], [0.617, 8.298, 5.546], [5.634, 7.336, 8.226], [3.351, 2.484, 12.454], [6.863, 6.361, 8.676], [4.369, 6.721, 15.202], [8.092, 10.269, 7.622], [0.619, 5.64, 5.681], [5.188, 7.964, 9.63], [3.835, 1.949, 5.055], [0.667, 4.243, 6.511], [4.625, 6.351, 7.4], [8.202, 0.136, 6.027], [4.425, 3.103, 7.297], [7.179, 9.641, 5.216], [0.771, 4.534, 8.11], [8.822, 2.155, 8.256], [4.677, 1.736, 8.135], [3.728, 4.935, 12.75], [8.435, 2.931, 6.889], [1.76, 8.818, 9.938], [9.116, 5.526, 12.234], [2.955, 6.406, 12.908], [2.514, 1.599, 10.463], [1.352, 7.004, 6.142], [7.817, 1.752, 5.904], [5.42, 7.312, 5.054], [9.778, 3.491, 6.189], [7.848, 0.548, 10.194], [3.579, 0.453, 5.698], [9.346, 2.846, 11.793], [2.006, 3.444, 6.079], [1.289, 7.596, 10.931], [9.753, 10.49, 5.547], [1.272, 7.04, 7.775], [3.178, 7.273, 16.088], [5.799, 8.831, 5.62], [0.275, 7.975, 12.081], [2.869, 7.014, 5.593], [9.552, 0.273, 12.202], [7.788, 0.97, 8.67], [6.238, 1.427, 8.459], [0.658, 9.84, 6.043], [9.275, 6.004, 8.196], [2.009, 0.063, 5.489], [5.85, 7.087, 15.581], [0.725, 9.852, 7.652], [7.712, 8.863, 11.457], [7.043, 4.01, 12.38], [3.978, 0.544, 7.276], [3.627, 3.347, 5.901], [8.79, 9.932, 11.03], [3.879, 1.626, 9.55], [5.976, 8.555, 7.213], [4.214, 4.76, 5.302], [7.401, 4.099, 7.412], [9.038, 2.07, 14.354], [7.272, 1.397, 12.576], [2.423, 3.066, 11.196], [8.516, 4.21, 11.595], [0.346, 6.006, 8.612], [6.327, 2.653, 13.0], [2.983, 0.912, 11.924], [0.784, 9.906, 9.256], [8.077, 4.478, 10.025], [4.566, 9.791, 5.137], [4.319, 6.324, 5.797], [1.687, 6.196, 13.845], [0.617, 6.335, 10.131], [6.906, 3.746, 22.145], [9.494, 1.993, 23.244], [4.244, 8.995, 23.236], [9.972, 6.873, 13.649], [9.496, 8.992, 23.241], [8.347, 0.246, 23.669], [5.497, 5.494, 21.661], [2.776, 5.495, 21.856], [1.66, 3.746, 22.148], [2.537, 5.513, 19.293], [4.167, 7.255, 13.624], [3.495, 2.442, 19.532], [9.493, 5.491, 23.243], [5.538, 3.748, 23.62], [9.185, 2.623, 19.084], [1.824, 3.799, 20.04], [0.287, 7.248, 23.61], [5.15, 1.667, 18.801], [7.554, 2.706, 16.886], [1.66, 7.246, 22.14], [0.793, 8.297, 17.402], [8.346, 3.746, 23.672], [3.168, 3.047, 13.982], [0.287, 3.741, 23.618], [6.971, 5.401, 17.87], [10.336, 0.596, 17.769], [0.074, 9.856, 16.174], [7.431, 1.142, 15.626], [1.343, 0.305, 20.039], [6.909, 7.241, 22.142], [5.425, 8.818, 18.429], [2.773, 1.998, 21.86], [7.674, 0.424, 19.934], [4.194, 4.318, 19.127], [9.533, 9.248, 19.333], [0.249, 1.988, 21.662], [7.1, 2.096, 18.744], [8.028, 5.492, 21.85], [7.098, 7.208, 19.967], [5.494, 2.004, 21.66], [6.91, 0.246, 22.142], [2.773, 8.996, 21.848], [9.832, 0.9, 19.698], [5.536, 0.247, 23.609], [1.202, 6.777, 16.122], [1.066, 8.907, 19.344], [8.347, 7.238, 23.669], [10.147, 5.667, 15.316], [8.022, 1.997, 21.855], [3.097, 7.249, 23.667], [1.437, 5.426, 17.644], [4.244, 1.997, 23.246], [7.185, 0.254, 17.451], [1.658, 0.245, 22.142], [8.085, 8.13, 17.198], [3.096, 0.244, 23.667], [1.45, 7.078, 20.022], [0.246, 8.997, 21.656], [5.537, 7.246, 23.613], [7.464, 9.031, 18.867], [5.889, 5.569, 19.397], [3.096, 3.749, 23.677], [4.245, 5.496, 23.246], [7.316, 8.592, 15.472], [5.496, 8.991, 21.653], [3.086, 8.994, 18.749], [4.182, 6.886, 19.143], [6.866, 3.814, 20.0], [0.252, 5.491, 21.663], [8.75, 10.108, 15.271], [0.287, 0.241, 23.616], [8.02, 8.993, 21.86], [1.473, 0.441, 15.553], [9.832, 9.566, 9.84], [2.73, 7.044, 11.463], [9.3, 5.277, 19.424], [5.376, 10.101, 11.096], [4.24, 8.262, 18.808], [0.281, 8.201, 14.919], [0.682, 2.764, 16.586], [8.083, 7.416, 14.02], [2.639, 2.063, 17.92], [3.971, 0.122, 16.813], [1.308, 0.904, 9.691], [6.508, 6.723, 11.774], [4.159, 5.024, 15.093], [3.703, 4.34, 14.017], [6.114, -0.342, 15.018], [7.507, 4.889, 15.599]]}, "run_times": ["melt and quench of 2 cells with the learned potential PET-MAD, 64 runs (161 atoms): 2,412 to 5,776 s each on 4 vCPUs (AMD EPYC, Intel Xeon).", "r²SCAN relaxation, 127 runs (161 atoms): 145 to 1,361 s each on 16 vCPUs (AMD EPYC, Intel Xeon).", "HSE06 single point, 4 runs (161 atoms): 415 to 1,049 s each on 16 vCPUs (AMD EPYC, Intel Xeon)."]}